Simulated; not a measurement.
{"fragment": "CH2OH", "formula": "CH3O", "face": "Mo₃Si(110)", "about": "Part of a network of reactions for the thermal atomic layer deposition of Mo3Si on itself. The slab was cut from the crystal at rev-vdW-DF2's lattice (a = 4.891 Å), and is 6.7 Å thick, with its lowest 44% of atoms held and Si outermost. In rev-vdW-DF2 it had the lowest surface energy of 15 endings of 5 low-index faces that aren't polar, each in its smallest cell, at chemical potentials midway between those of the film's equilibria with its two neighbouring solids. In rev-vdW-DF2's tests of this slab with Cl, CO and an adatom, a finer k-mesh than the energies' moved an energy of adsorption by up to 0.008 eV (0.5%), a wider cell (where the site was the same) by 0.005 eV (0.3%), and more held layers by 0.05 eV (3.1%), where the percentages are of those energies' mean size.", "method": "Plane-wave PAW DFT. rev-vdW-DF2 made the structures and vibrations, from starts that learned potentials proposed, and r²SCAN+rVV10, optB88-vdW and RPBE are single points on those structures. optB88-vdW is close kin to rev-vdW-DF2, so their agreement shows little, and RPBE has no dispersion, so it binds large fragments too weakly. A star marks what is adsorbed. Each fragment is alone in its cell on a clean face, where a film that grows is crowded and rough. Energies are electronic, with no zero-point energy unless they say so. The slab is Mo48Si24, with its lowest 32 atoms held, in a cell of 1.35 nm² by 22.5 Å, with a dipole correction. Its k-mesh is 2×2 shifted for structures and 3×3 shifted for energies, which are extrapolated from a Gaussian smearing of 0.2 eV. Each energy had a search for lower electronic states. rev-vdW-DF2's also tested for a magnet, and the other methods have spin only where it found one. Free molecules and solids were relaxed in rev-vdW-DF2 too, in cells and meshes of their own, and each method has one cutoff for them and the slab. Atoms count as bonded within 1.22 times the sum of their covalent radii plus 0.1 Å, and hollows of different stacking aren't told apart. Wavenumbers are with the slab held still, so by the reduced mass the stretch of a bond to one of its atoms is too low, by up to about half where that atom is much the lighter.", "search": "The learned potential PET-MAD relaxed 40 starts, which were made by docking it at random sites. It then tried 16 changes to the lowest. Another learned potential relaxed 96 more starts. DFT relaxed 5 of the proposed structures.", "known_errors": ["Against 9 binding energies of H, O and small molecules on Ru, Rh and Ir, derived from measurements, the mean absolute error was 0.33 eV (29% of the mean size) in rev-vdW-DF2, 0.49 (43%) in r²SCAN+rVV10, 0.33 (29%) in optB88-vdW and 0.29 (25%) in RPBE. In rev-vdW-DF2, all of them were too strong. RPBE's error is mostly that of NH₃ and two alkanes, which it binds too weakly or not at all. In rev-vdW-DF2, 7 differences between them of over 0.2 eV (0.61 on average) were 25% off, and 100% had the right sign. So rev-vdW-DF2 missed our pass mark (0.2 eV and 25%, with differences under 50% off and 85% right in sign). Trends between faces are barely tested. No measured case had a halogen, a precursor or a large ligand, or was on Mo or a compound.", "A random 75 early fragments were searched again, about three times as hard and from another seed. In rev-vdW-DF2 that found a state over 0.1 eV lower (3% of a mean formation energy) in 6 of them, by at most 0.8 eV. The larger ones among them had had about 50 to 65 starts on PET-MAD, where later ones have 112."], "formation_energy_eV": {"reaction": "CH4(g) + H2O(g) → CH2OH* + 1.5 H2(g)", "rev-vdW-DF2": 0.86, "r²SCAN+rVV10": 0.92, "optB88-vdW": 0.83, "RPBE": 1.6, "range": "0.77 eV, 73% of their mean size (0.09 eV without RPBE)", "signs": "agree"}, "in_rev-vdW-DF2": {"bonded": "C to 1 Si; O to 1 Mo", "bonds_to_the_slab_Å": {"C1–Si(s)": [1.94], "O4–Mo(s)": [2.34]}, "own_bonds_Å": {"C1–H2": 1.1, "C1–H3": 1.1, "C1–O4": 1.47, "O4–H5": 0.98}, "bader_charge_e": -0.63, "bader_charges_e": {"C1": -0.2, "H2": 0.04, "H3": 0.03, "O4": -1.06, "H5": 0.56}, "work_function_eV": {"clean": 4.7, "with_it": 4.46}, "d_band_centre_of_the_bonded_atoms_when_clean_eV": -0.28, "largest_move_of_a_slab_atom_Å": 0.13, "poses_and_their_eV_above_it_on_the_structures_mesh": [["C to 1 Si; O to 1 Mo", 0.0], ["C to 1 Si", 0.31]], "structure_Å": "C1 0.00 0.00 1.86; H2 -0.19 -0.86 2.51; H3 0.69 0.70 2.35; O4 -1.30 0.65 1.66; H5 -1.14 1.62 1.59; Si(s) 0.55 -0.55 0.08; Mo(s) -1.93 0.35 -0.57"}, "run_times": ["a search for a fragment's poses with the learned potential PET-MAD (77 atoms): 190 s on 16 vCPUs (AMD EPYC).", "relaxations with a learned potential, and not DFT (77 atoms): 14 s on one shared H100.", "rev-vdW-DF2 relaxation of a slab, 6 runs (72 to 77 atoms): 31 to 151 s each on 16 vCPUs (AMD EPYC).", "rev-vdW-DF2 single point on a slab, with a search for lower electronic states, 3 runs (72 to 77 atoms): 19 to 431 s each on 16 vCPUs (AMD EPYC).", "r²SCAN+rVV10 single point on a slab, with a search for lower electronic states, 2 runs (72 to 77 atoms): 95 to 239 s each on 16 vCPUs (AMD EPYC).", "optB88-vdW single point on a slab, with a search for lower electronic states, 2 runs (72 to 77 atoms): 30 to 68 s each on 16 vCPUs (AMD EPYC).", "RPBE single point on a slab, with a search for lower electronic states, 2 runs (72 to 77 atoms): 39 to 57 s each on 16 vCPUs (AMD EPYC, Intel Xeon).", "rev-vdW-DF2 force constants of an adsorbate by finite differences in the DFT code (77 atoms): 631 s on 16 vCPUs (AMD EPYC)."]}